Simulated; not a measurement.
{"formula": "TlNpO4", "space_group": "C2/c", "property": "spin–orbit splittings at the band edges", "method": {"name": "r²SCAN with spin–orbit coupling", "program": "dft", "known_error": "In our tests on 11 semiconductors with no atom heavier than tellurium, r²SCAN's split-off energies were typically 5% under the measured ones (in Carrier and Wei, arXiv:cond-mat/0403409), while its gaps are usually too narrow, and its spin splittings have had only one test against measurement (Sakano et al., arXiv:1205.3005)."}, "notes": ["The bands, and so the gap, were made self-consistent with spin–orbit coupling, with no atom moved.", "The crystal has an inversion, which with time reversal keeps every level twofold, so no band's spins are split.", "Coordinates of k are in the reciprocal axes of the conventional cell.", "The remaining notes are on the crystal's structure and ground state.", "Where empty 5f levels set the gap, that in r²SCAN can be far narrower than a hybrid functional's, and we haven't tested it against measurement.", "With spin–orbit coupling a gap in r²SCAN is usually too narrow, so it needn't be nearer the real one than the gap without."], "structure": {"cell": {"a": 13.002, "b": 5.433, "c": 6.027, "beta": 106.32}, "sites": [["Tl", "4e", 0, 0.2175, 0.25], ["Np", "4c", 0.25, 0.25, 0], ["O", "8f", 0.115, 0.3839, 0.9314], ["O", "8f", 0.2013, -0.0152, 0.1647]], "relaxed_in": "r²SCAN", "starting_structure": "a calculated one from the Alexandria database"}, "values": {"r²SCAN_gap_without_the_coupling_eV": 1.51, "r²SCAN_gap_with_the_coupling_eV": 1.23, "valence_top_at": "near k = (0.33, 0.48, −0.38)", "conduction_bottom_at": "zone-boundary point k = (1, 0, 0)", "valence_spin_splitting_meV": 0, "valence_spin_splitting_coefficient_α_eV_Å": 0, "conduction_spin_splitting_meV": 0, "conduction_spin_splitting_coefficient_α_eV_Å": 0}, "ground_state": {"method": "r²SCAN", "program": "dft", "energy_above_hull_meV_per_atom": 40, "magnetic_order": "none"}, "notes_on_the_results": {"notes": ["Without the coupling, neither edge is a threefold level that lies clear of the other bands, so no split-off energy is given."]}, "run_times": {"this_property": ["r²SCAN+SOC single point with band energies (12 atoms, 48 k-points, with a search for the band edges over many further k-points): 7.5 min on 16 vCPUs (Intel Xeon)."]}}